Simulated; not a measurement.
{"formula": "CsKYb2P2", "space_group": "P4mm", "property": "relaxed structure and formation energy", "method": {"name": "r²SCAN+rVV10", "program": "our DFT code", "known_error": "On compounds with a large volume per atom in our tests, it missed measured formation enthalpies by 0.06 eV per atom and volumes by 1.7% on average. Its competing phases and elements may have used any of our builds. Put on one zero, their energies agreed within 0.13 meV per atom in nine of ten, but about one magnetic run in fifty ended in another state."}, "notes": ["A learned potential took the relaxation's first steps, and DFT finished it. No distortion of lower symmetry was looked for, except any that an order of spins or orbitals brings, so the crystal may be unstable against one.", "The values with spin–orbit coupling rest on a further run, with no atom moved. All the others leave it out. In our tests on six compounds, our DFT code and VASP differed by 0.01 eV per atom on average in the coupling's effect on the formation energy. The states at the Fermi level that it has with the coupling are averaged over about 0.1 eV.", "The hull is built from a list of measured and predicted phases of these elements, in the same method. Most of those were relaxed by a learned potential and then loosely by DFT, which in a few left the potential's cell as it was.", "A label such as P1 counts that element's sites, in the structure's order.", "The formation energy is relative to bcc Cs, bcc K, fcc Yb and black P (measured enthalpies usually start from red P or else from white P, which lies higher).", "Our list of phases has no other structure of this formula, so none was compared.", "r²SCAN binds trivalent Yb too weakly, by about 0.6 eV for each Yb atom beyond its usual error, and divalent YbCl₂ by 0.4, in our tests against measurement."], "caution": "Some of these results are doubtful; see the notes after them.", "values": {"formation_energy_eV_per_atom": -0.963, "energy_above_hull_meV_per_atom": 67, "cohesive_energy_eV_per_atom": 3.18, "band_gap_eV": 0.09, "gap_is_direct": true, "least_direct_gap_eV": 0.09, "density_g_per_cm3": 5.04, "volume_Å3_per_atom": 31.87, "magnetic_order": "none", "formation_energy_with_spin_orbit_eV_per_atom": -0.949, "band_gap_with_spin_orbit_eV": 0.0, "states_at_fermi_level_with_spin_orbit_per_eV_per_atom": 0.79, "dimensions_of_bonding": 3, "is_polar": true, "nearest_neighbours_Å": {"Yb–P": 2.82, "Cs–P": 3.49, "K–P": 3.49}, "neighbours": {"Cs": "5 P (1 at 3.49 and 4 at 3.83 Å) [CsP₅ square pyramid; 1 more P at 4.35 Å]", "K": "5 P (1 at 3.49 and 4 at 3.83 Å) and 4 Yb at 3.83 Å [1 more P at 4.35 Å]", "Yb": "4 P (2 at 2.82 and 2 at 2.85 Å) and 4 Yb at 3.49 Å [YbP₄ tetrahedron, angles 104 to 122°]", "P1": "4 Yb at 2.82 Å, 1 Cs at 3.49 Å and 4 K at 3.83 Å", "P2": "4 Yb at 2.85 Å, 1 K at 3.49 Å and 4 Cs at 3.83 Å"}, "shortest_distances_of_other_pairs_Å": {"Cs–Yb": 3.87, "Cs–K": 3.99}, "lowest_mixture_of_other_formulas": [{"formula": "Yb4P3", "space_group": "I-43d", "share_of_atoms": 0.583, "formation_energy_eV_per_atom": -1.558, "structure_is_by_analogy": true}, {"formula": "Cs2KP", "space_group": "P6_3/mmc", "share_of_atoms": 0.222, "formation_energy_eV_per_atom": -0.364, "structure_is_by_analogy": true}, {"formula": "K3P", "space_group": "P6_3/mmc", "share_of_atoms": 0.111, "formation_energy_eV_per_atom": -0.36, "structure_is_from": "the Materials Project"}, {"formula": "Cs2K", "space_group": "I4/mmm", "share_of_atoms": 0.083, "formation_energy_eV_per_atom": -0.008, "structure_is_from": "Alexandria"}], "energy_above_that_mixture_meV_per_atom": 67}, "structure": {"cell": {"a": 4.939, "c": 7.839}, "sites": [["Cs", "1a", 0, 0, 0], ["K", "1b", 0.5, 0.5, 0.2454], ["Yb", "2c", 0.5, 0, 0.6197], ["P", "1a", 0, 0, 0.4453], ["P", "1b", 0.5, 0.5, 0.8003]], "relaxed_in": "r²SCAN+rVV10", "before_relaxation": {"source": "a calculated one from the Open Quantum Materials Database", "space_group": "P4mm", "cell": {"a": 5.022, "c": 7.804}, "sites": [["Cs", "1a", 0, 0, 0], ["K", "1b", 0.5, 0.5, 0.2511], ["Yb", "2c", 0.5, 0, 0.6254], ["P", "1a", 0, 0, 0.4436], ["P", "1b", 0.5, 0.5, 0.8096]]}}, "notes_on_the_results": {"notes": ["With a gap as narrow as this crystal's, r²SCAN+rVV10 can put the wrong valley lowest, as it does in Ge.", "Through its 4 P, Yb shares edges with 4 Yb, and corners with 4 Yb (Yb–P–Yb 120 to 122°). That count leaves out Cs and K.", "No lower state came from starting with parallel spins.", "The band gap is direct, at M. The valence bands are as high at a point near k = (0.28, 0.28, 0.5), to within 0.01 eV. r²SCAN puts ytterbium's filled 4f states too high, so the real gap may be much wider than r²SCAN's. Here k is in the reciprocal axes of the conventional cell.", "With spin–orbit coupling any gap is at most 0.02 eV."]}, "run_times": {"relaxation_and_ground_state": ["The learned potential PET-MAD, first guess at the structure, which DFT may not use (6 atoms): 9 s on 4 vCPUs (Intel Xeon).", "Our DFT code, r²SCAN+rVV10 single point, 6 runs (6 atoms): from 10 s (64 k-points) to 24 s (150 k-points, spin-polarised, light settings) on 4 vCPUs (Intel Xeon), summing to 1.7 min.", "Our DFT code, r²SCAN+rVV10 relaxation, 2 runs (6 atoms): 17 s (192 k-points, 2 steps) and 25 s (96 k-points, 6 steps) on 4 vCPUs (Intel Xeon).", "Our DFT code, r²SCAN+rVV10 single point with band energies, 2 runs (6 atoms, 128 k-points): 16 s (bands at 13 k-points) and 21 s (bands at 74 k-points) on 4 vCPUs (Intel Xeon).", "Our DFT code, r²SCAN+rVV10+SOC single point with band energies (6 atoms, 64 k-points, bands at 12 k-points): 8 s on 16 vCPUs (Intel Xeon).", "Our DFT code, r²SCAN+rVV10+SOC single point with density of states (6 atoms, 108 k-points, 864-point k-mesh for the density of states): 69 s on 16 vCPUs (Intel Xeon).", "Together these used 33 vCPU-minutes."]}}